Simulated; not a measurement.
{"formula": "TlMnF6", "space_group": "P-1", "property": "electric field gradients and quadrupole couplings", "method": {"name": "r²SCAN+U (U = 1.7 eV on Mn)", "program": "dft", "known_error": "In our tests on 74 crystals, none a known magnet or with a U, 83 quadrupole couplings lay typically 10% from the measured ones, but small ones can be far off, and in four salts with nearly degenerate d orbitals Fe's Mössbauer splittings were mostly 1.6 to 3 times too large."}, "notes": ["The gradients are for atoms at rest. Vzz is the tensor's principal value of largest size. A coupling is the size of eQVzz/h, for the isotope's tabulated quadrupole moment Q (Stone, IAEA, INDC(NDS)-0833, 2021). A site's number counts its element's sites in the structure's order.", "Spin–orbit coupling is left out, which can move the gradients at and beside Tl. In our tests it moved some heavy elements' by next to nothing, and Bi's in Bi₂Se₃ by over half.", "We haven't compared a gradient at Tl with measurement, so the known error doesn't cover it.", "The gradients are those of the magnetic state, whose order, uneven filling of the orbitals or slight distortion can give a site a gradient or an asymmetry that the structure's symmetry forbids. Where it makes a site's atoms differ, the largest is given. An NQR line leaves out the hyperfine field of that order, which would split it.", "The remaining notes are on the crystal's structure and ground state.", "In our tests on five chlorides and bromides, the gap in r²SCAN with a U was up to 1.5 eV too narrow. We have tested no fluoride, whose gap may be several eV too narrow.", "r²SCAN+U can choose the wrong magnetic order, or give one to a crystal that really has none."], "caution": "The crystal's structure or ground state is in some doubt; see the notes after the results.", "values": {"sites": {"Tl": {"Vzz_1e21_V_per_m2": -25.1, "asymmetry": 0.1}, "Mn": {"Vzz_1e21_V_per_m2": -6.34, "asymmetry": 0.09, "Vzz_axis": "at 87° to its shortest bond (to F)", "isotope": "55Mn", "quadrupole_coupling_size_MHz": 50.6, "highest_NQR_line_MHz": 15.2}, "F1": {"Vzz_1e21_V_per_m2": 13.1, "asymmetry": 0.37}, "F2": {"Vzz_1e21_V_per_m2": 16.0, "asymmetry": 0.19}, "F3": {"Vzz_1e21_V_per_m2": 13.0, "asymmetry": 0.32}}}, "structure": {"cell": {"a": 5.066, "b": 5.15, "c": 5.579, "alpha": 65.61, "beta": 63.41, "gamma": 62.55}, "sites": [["Tl", "1a", 0, 0, 0], ["Mn", "1h", 0.5, 0.5, 0.5], ["F", "2i", 0.1334, 0.4138, 0.7327], ["F", "2i", 0.2565, 0.8905, 0.2524], ["F", "2i", 0.4257, 0.7273, 0.7242]], "relaxed_in": "r²SCAN+U (U = 1.7 eV on Mn)", "starting_structure": "a calculated one from the Alexandria database"}, "ground_state": {"method": "r²SCAN+U", "program": "dft", "energy_above_hull_meV_per_atom": 24, "magnetic_order": "antiferromagnetic"}, "notes_on_the_results": {"notes": ["By Löwdin's projections, Mn's d orbitals hold 4.84 electrons, and dxy + dx²−y² − (dxz + dyz)/2 − dz² is −0.52, with z along the axis of Vzz. These counts move charge from anions to cations, so they compare only between sites with like neighbours, and to about 0.03 electron. A positive imbalance makes Vzz more positive, but uneven p orbitals, which aren't counted, often outweigh it.", "The remaining notes are on the crystal's structure and ground state.", "The electrons with a U may settle in several states, and this is the lowest that a search found in this cell."]}, "run_times": {"this_property": ["r²SCAN+U single point with electric field gradients (16 atoms, 196 k-points, spin-polarised): 29 s on 16 vCPUs (Intel Xeon).", "r²SCAN+U single point (16 atoms, 196 k-points, spin-polarised): 27 s on 16 vCPUs (AMD EPYC).", "Together these used 15 vCPU-minutes."]}}